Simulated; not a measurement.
{"film": "amorphous In–Ga–Zn oxide (In:Ga:Zn = 1:4:1)", "defect": "an oxygen vacancy", "method": "Plane-wave PAW DFT in VASP 6.6.1, with the potentials In_d, Ga_d_GW, Zn, O and H, at 450 eV, in a periodic amorphous cell of about 72 metal atoms, made self-consistent at the one k-point (¼, ¼, ¼). Each run begins with a rough one in PBEsol, which in a charged cell gives a BRMIX warning, as it starts from neutral atoms. Every run is a single point at a structure that r²SCAN relaxed in our DFT code, in a cell that a learned potential had quenched. A defect's structure is a minimum from a search about one site. It needn't be the lowest there, nor its charge the stable one. The cell has one defect for about 100 O, and a uniform background cancels any charge. Its O are matched to the perfect film's by the least movement, which also names any vacant site, and a distance from the defect is from the nearest of that site and its H. The O K edge is the absorption of X-rays by one O's 1s electron, in the dipole approximation, as the mean of three polarisations. The cell is made self-consistent, without spin, with a whole 1s electron or half of one taken from that O and from the cell, in the meta-GGA r²SCAN or LAK. With that density held, the empty levels are found at four special k-points. A line's energy is its level, plus the cost in total energy of the whole hole in the same functional, plus one constant for each method, which puts crystalline ZnO's highest peak at 537.6 eV, the median of seven published spectra, which span 1.1 eV. Lines are Gaussians, 1 eV wide at half height, and there are no vibrations or excitations of a second electron. Everything is for 528 to 548 eV. The edge is where the cross-section first reaches 0.25 Mb, the mean energy is weighted by it, and a peak is a maximum that stands out by 3% of the highest. An initial-state shift is the depth of r²SCAN's 1s level with no hole, less the mean in the perfect cell. For that, the levels of the half of the atoms that lie furthest from the defect are aligned with the perfect cell's. The O is the hydroxyl's, or at a vacancy the one within 4 Å whose level the vacancy changes most, up or down. It's compared with the O at the same site of the perfect film. A film's spectrum would be the mean over all its O. The initial-state shifts aren't corrected for the charged defect's periodic images or background. In, Ga and Zn count as bonded to O within 2.65, 2.35 and 2.5 Å, and to H within 2.45, 2.2 and 2.25, and H to O within 1.3.", "film's_making": "The film is modelled by 8 cubic, periodic and stoichiometric cells of 174 atoms, with no surface and no hydrogen of their own. A learned potential cooled each from a melt, at 10 K/ps from 1,900 to 700 K, at no pressure. r²SCAN relaxed the cells to zero pressure, though a cube keeps a shear stress of about 1 GPa, and aged them: it put a vacancy (neutral, and +2) or a proton at each O, or a hydride beside each metal atom, relaxed, undid that and relaxed again, and kept any form that was over 0.04 eV lower with no O–O or metal–metal bond. A wider search can still find lower ones. A sputtered or ALD film isn't made so, and its structure may differ.", "known_errors": "At three sites in r²SCAN with a whole hole, a 3×3×3 mesh in place of the four k-points changed the cross-section by 1% on average, and moved the edge and peaks by at most 0.1 eV, though a faint peak can come or go. No larger cell was tried, and no second code has repeated a spectrum.", "lab_check": "Six measured peaks of crystalline β-Ga₂O₃, In₂O₃ and Mg(OH)₂ were compared with our nearest ones. On the scale that we had fixed beforehand, from the highest peaks of ZnO and MgO, r²SCAN's with a whole hole were 1.0 eV off on average, or 30% of the peaks' spacing, which misses our bar of 15%. That matched different peaks of MgO, so after seeing the spectra we set the scale here on ZnO alone. On it the miss is 0.5 eV (15%) with a whole hole in either functional, which is no fresh test. Half a hole does as well on the oxides, but gives no separate first peak in the hydroxide. The heights weren't checked, and we found no measured spectrum of a film like these or of a defect.", "series": "O K edges: oxygen vacancies in amorphous In–Ga–Zn oxide (In:Ga:Zn = 1:4:1)", "cell": {"name": "cell 3, site 129", "atoms_with_no_defect": "In12 Ga48 Zn12 O102", "side_Å": 12.95, "film's_density_g/cm³": 5.53}, "charge": "+2", "metals_about_the_vacant_site_in_the_perfect_film": "Ga3", "atoms_within_4_Å_of_the_defect_or_described_below,_by_their_numbers_in_this_cell,_xyz_in_Å": "the vacant site: 0.00 0.00 0.00; Ga 39: 1.49 -0.01 -0.67; O 117: -0.03 1.14 -1.33; Ga 16: -1.47 1.80 -0.27; O 95: -1.78 -1.56 0.40; O 120: 1.91 -1.39 0.56; O 88: -2.06 1.13 1.33; O 167: 2.37 1.61 -0.45; Ga 21: -1.06 -2.61 -0.97; O 163: -0.94 -1.53 -2.44; O 169: 1.88 -0.67 -2.31; O 160: -2.69 0.77 -1.31; O 172: -0.18 3.15 0.55; Ga 17: -1.11 -2.25 2.00; Ga 29: -1.29 0.68 2.98; O 136: 0.70 -3.07 -1.21; In 0: -1.51 0.39 -3.00; Ga 26: -3.32 -0.69 -0.46; O 143: -0.61 -1.00 3.23; In 2: 1.14 3.14 -1.35; Ga 36: 0.79 3.00 2.08; Ga 24: 0.73 -1.68 -3.40; O 156: 0.01 1.89 3.39; Ga 38: 1.97 -3.43 0.13; O 166: 0.18 -3.57 1.76", "about_this_form": ["The film doesn't go back once this defect is undone, so its changes include a lasting rearrangement."], "O": "atom 117", "is": "the most changed O within 4 Å", "neighbours_(and_how_many_O_each_metal_has)": "Ga at 1.91 Å (5 O), Ga at 2.02 Å (4 O), In at 2.32 Å (6 O), In at 2.35 Å (6 O)", "from_the_defect_Å": 1.75, "in_the_perfect_film": "Ga at 1.97 Å (6 O), In at 2.12 Å (6 O), Ga at 2.16 Å (5 O), In at 2.16 Å (6 O)", "moved_from_there_Å": 1.15, "initial-state_shift_in_r²SCAN_eV": 0.37, "of_which_the_change_from_the_perfect_film_eV": 0.75, "absorption_in_the_perfect_film": {"cross-section_in_Mb_at_every_0.5_eV_from_528_eV": {"r²SCAN, whole hole": "0.00 0.00 0.00 0.00 0.00 0.00 0.02 0.08 0.20 0.40 0.67 0.89 0.98 1.07 1.03 0.80 0.65 0.57 0.46 0.45 0.60 0.75 0.79 0.81 0.81 0.76 0.73 0.76 0.74 0.66 0.54 0.40 0.29 0.25 0.25 0.25 0.25 0.27 0.25 0.23 0.25", "r²SCAN, half a hole": "0.00 0.00 0.00 0.00 0.00 0.02 0.05 0.12 0.22 0.38 0.61 0.80 0.93 1.09 1.12 0.95 0.81 0.65 0.51 0.53 0.64 0.73 0.86 1.00 0.99 0.94 0.94 0.96 1.00 0.95 0.74 0.51 0.39 0.35 0.33 0.32 0.32 0.30 0.27 0.28 0.32", "LAK, whole hole": "0.00 0.00 0.00 0.00 0.00 0.01 0.02 0.09 0.21 0.40 0.65 0.85 0.93 1.04 1.03 0.81 0.65 0.55 0.44 0.43 0.55 0.69 0.75 0.77 0.76 0.71 0.69 0.73 0.74 0.67 0.56 0.42 0.30 0.26 0.26 0.25 0.25 0.27 0.25 0.23 0.26"}, "peaks_in_eV_(and_Mb)": {"r²SCAN, whole hole": "534.7 (1.09), 539.8 (0.82)", "r²SCAN, half a hole": "534.8 (1.14), 539.7 (1.02), 542.0 (1.00)", "LAK, whole hole": "534.7 (1.07), 539.7 (0.77), 541.8 (0.74)"}, "edge_eV": {"r²SCAN, whole hole": 532.13, "r²SCAN, half a hole": 532.12, "LAK, whole hole": 532.12}, "mean_energy_eV": {"r²SCAN, whole hole": 538.62, "r²SCAN, half a hole": 538.98, "LAK, whole hole": 538.65}}, "absorption_with_the_defect": {"cross-section_in_Mb_at_every_0.5_eV_from_528_eV": {"r²SCAN, whole hole": "0.00 0.00 0.00 0.00 0.00 0.00 0.03 0.11 0.38 0.81 1.11 1.05 0.85 0.82 0.89 0.72 0.54 0.54 0.60 0.56 0.54 0.56 0.58 0.64 0.68 0.65 0.61 0.60 0.56 0.49 0.44 0.39 0.35 0.36 0.40 0.42 0.39 0.36 0.35 0.34 0.34", "r²SCAN, half a hole": "0.00 0.00 0.00 0.00 0.00 0.01 0.05 0.15 0.35 0.71 1.15 1.24 0.97 0.83 0.87 0.83 0.73 0.78 0.76 0.67 0.65 0.62 0.65 0.72 0.75 0.75 0.76 0.79 0.72 0.64 0.56 0.47 0.45 0.48 0.52 0.49 0.43 0.41 0.39 0.38 0.38", "LAK, whole hole": "0.00 0.00 0.00 0.00 0.00 0.01 0.05 0.17 0.48 0.87 1.04 0.94 0.78 0.79 0.86 0.70 0.54 0.54 0.58 0.52 0.50 0.52 0.53 0.59 0.63 0.61 0.60 0.60 0.57 0.48 0.44 0.40 0.36 0.37 0.40 0.42 0.39 0.36 0.35 0.34 0.34"}, "peaks_in_eV_(and_Mb)": {"r²SCAN, whole hole": "533.1 (1.13), 534.9 (0.89), 537.0 (0.60), 540.0 (0.68), 545.4 (0.42)", "r²SCAN, half a hole": "533.3 (1.26), 536.7 (0.80), 541.4 (0.79), 545.0 (0.52)", "LAK, whole hole": "533.0 (1.04), 534.9 (0.86), 536.9 (0.58), 540.1 (0.63), 545.5 (0.42)"}, "edge_eV": {"r²SCAN, whole hole": 531.81, "r²SCAN, half a hole": 531.77, "LAK, whole hole": 531.66}, "mean_energy_eV": {"r²SCAN, whole hole": 538.57, "r²SCAN, half a hole": 538.77, "LAK, whole hole": 538.57}}, "change_from_the_perfect_film_eV": {"edge": {"r²SCAN, whole hole": -0.32, "r²SCAN, half a hole": -0.35, "LAK, whole hole": -0.45}, "mean energy": {"r²SCAN, whole hole": -0.05, "r²SCAN, half a hole": -0.21, "LAK, whole hole": -0.09}}, "run_times": ["r²SCAN ground state, with core levels and field gradients, in VASP, 2 runs (173 to 174 atoms): 623 to 761 s each on 16 vCPUs (AMD EPYC, Intel Xeon).", "r²SCAN single point with a core hole, and its absorption at that density, in VASP, 2 runs (173 to 174 atoms): 2,683 to 3,163 s each on 16 vCPUs (AMD EPYC, Intel Xeon).", "r²SCAN single point with half a core hole, and its absorption at that density, in VASP, 2 runs (173 to 174 atoms): 1,657 to 3,217 s each on 16 vCPUs (AMD EPYC, Intel Xeon).", "LAK single point with a core hole, and its absorption at that density, in VASP, 2 runs (173 to 174 atoms): 1,615 to 3,054 s each on 16 vCPUs (AMD EPYC, Intel Xeon).", "LAK ground state, with core levels and field gradients, in VASP, 2 runs (173 to 174 atoms): 907 to 938 s each on 16 vCPUs (AMD EPYC)."]}